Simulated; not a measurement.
{"formula": "Te2SeO7", "space_group": "Pmn2_1", "property": "point defect", "of": {"defect": "C on O's site", "site": ["O", "2a", 0, 0.6649, 0.5561]}, "method": {"name": "HSE06 supercell at one k-point, with the atoms held where r²SCAN+rVV10 left them after a search in PBEsol, and corrected for its size", "program": "VASP 6.6.1, with our DFT code for the band gap and the permittivities, and pydefect 0.10.1 for the correction", "known_error": "Only two deep acceptors' levels were checked, which were 0.06 and 0.13 eV deeper than measured; it binds localised holes less deeply than our study in r²SCAN, by up to 2 eV in the widest gaps."}, "notes": ["The remaining notes are on the crystal's structure and ground state.", "The gap in r²SCAN+rVV10 is typically 20 to 30% too narrow, by our tests."], "caution": "Some of these results are doubtful; see the notes after them.", "values": {"host_band_gap_eV": 4.55, "stable_charges": [2, 0, -1, -2], "transition_levels": [{"charges": "+2/0", "above_valence_band_eV": 1.98, "below_conduction_band_eV": 2.57}, {"charges": "0/-1", "above_valence_band_eV": 2.34, "below_conduction_band_eV": 2.2}, {"charges": "-1/-2", "above_valence_band_eV": 2.74, "below_conduction_band_eV": 1.81}]}, "structure": {"cell": {"a": 8.577, "b": 7.371, "c": 4.768}, "sites": [["Te", "4b", 0.2062, 0.1709, 0], ["Se", "2a", 0, 0.4595, 0.4315], ["O", "2a", 0, 0.103, 0.1293], ["O", "2a", 0, 0.3027, 0.6792], ["O", "2a", 0, 0.6649, 0.5561], ["O", "4b", 0.1588, 0.431, 0.2363], ["O", "4b", 0.2147, 0.9165, 0.8469]], "relaxed_in": "r²SCAN+rVV10", "starting_structure": "a calculated one from the Open Quantum Materials Database"}, "ground_state": {"method": "r²SCAN+rVV10", "program": "our DFT code", "energy_above_hull_meV_per_atom": 37, "magnetic_order": "none"}, "notes_on_the_results": {"notes": ["Charges from +2 to −2 were calculated, in a supercell of 80 atoms whose images lie 11.3 Å apart. There, at one mean-value k-point, away from Γ, VASP relaxed 20 defect structures with PBEsol, and then, with r²SCAN+rVV10, the best at each charge that the defect held. A relaxation stops, often at its first step in the second functional, once it is predicted to gain under 4 meV more in the first or 8 meV in the second, and that gain is counted. One that runs out of steps may have up to 50 meV left. The size correction (after Kumagai and Oba) uses a static permittivity of 12.2 to 15.3 by axis. Of three sites it is on the one that is lowest at a charge of −2, by 0.08 and 0.90 eV in PBEsol. Its other charges were started only there, and on another site its levels may differ. Of the five sites that O has, only three were calculated.", "VASP then ran HSE06 on six of the defect's structures and on the perfect cell, with the atoms held. Those are the states that were stable in r²SCAN or might become so, and the hybrid hasn't tested any other charge. The valence-band top is the perfect cell's highest level, moved by r²SCAN's step from its k-point to the true top, and the gap of 4.5 eV is HSE06's by our DFT code. These values leave out spin–orbit coupling, which narrows the ground state's gap by 0.04 eV.", "As the Fermi level rises through the gap, the defect's charge goes from +2 to 0, then −1, then −2. (+2/0) lies 1.98 eV above the valence-band top and 2.57 eV below the conduction-band bottom. It takes more than one electron at once (negative U), and there the charge +1 lies 0.15 eV higher. (0/−1) lies 2.34 eV above the valence-band top and 2.20 eV below the conduction-band bottom. (−1/−2) lies 2.74 eV above the valence-band top and 1.81 eV below the conduction-band bottom.", "Counting from the valence-band top, the study from r²SCAN+rVV10's energies, in the same gap, has (+2/0) at 1.91 eV; (0/−1) unsettled at 1.95 eV; (−1/−2) at 2.85 eV. That study's energy at a charge of −1 isn't plain r²SCAN's, whose self-interaction tends to spread a carrier. The trapped hole's energy is taken from its orbital, as calculated in the same structure without that carrier.", "At a charge of −2, it has 1 O at 1.16 Å, where O had 1 Se at 1.63 Å (of which 1 Se is now 2.54 Å away), and lies 1.4 Å off the site, and one Se atom has moved 1.4 Å off its site. At a charge of −1, with one unpaired electron and 56% of the atoms' spin on one Se, it has 1 O at 1.14 Å, where O had 1 Se at 1.63 Å (of which 1 Se is now 2.82 Å away), and lies 2.0 Å off the site, and one O atom has moved 1.3 Å off its site. At a charge of 0, it has 1 O at 1.19 Å, where O had 1 Se at 1.63 Å (of which 1 Se is now 3.89 Å away), and lies 2.5 Å off the site, and one O atom has moved 1.6 Å off its site. At a charge of +2, it has 1 O at 1.13 Å, where O had 1 Se at 1.63 Å (of which 1 Se is now 3.56 Å away), and lies 2.3 Å off the site, and one O atom has moved 2.1 Å off its site.", "At a charge of −1, HSE06 leaves a force of 1.3 eV/Å, net of any in the perfect cell, on an atom, so that state might gain up to some tenths of an eV by relaxing. With self-interaction taken out, the study in r²SCAN traps a hole 2.85 eV from the valence-band top, at a charge of −1. Methods can differ by half an eV or more on such a carrier, even on one structure.", "At a charge of −1, 0 and +2 it has moved so far that it is really an interstitial beside a vacancy. Only the nearest neighbours are listed, so longer bonds may be left out.", "In the study in r²SCAN, the last electron at a charge of −2 is bound hardly more deeply, if at all, than one that traps itself in the perfect crystal, which gains 1.56 eV with its self-interaction avoided. So it may belong or pass to the host, and that charge may not be stable. HSE06 often makes so wide a gap too narrow, by a few tenths of an eV or, in the widest, by over 2 eV, so levels may lie further from one edge or both than is given, and one just inside the true gap may be missed."]}, "run_times": {"this_property": ["Our DFT code, r²SCAN single point, 2 runs (20 atoms): 11 s (45 k-points) and 34 s (144 k-points) on 4 vCPUs (Intel Xeon).", "Our DFT code, r²SCAN single point with band energies, 2 runs (20 atoms, 45 k-points): 14 s (bands at 47 k-points) and 17 s (bands at 64 k-points) on 16 vCPUs (AMD EPYC).", "Our DFT code, r²SCAN single point with band energies, 2 runs (20 atoms): 16 s (72 k-points, bands at 4 k-points) and 23 s (45 k-points, bands at 10 k-points) on 4 vCPUs (AMD EPYC).", "Our DFT code, HSE06 single point with band energies (20 atoms, 24 k-points, bands at 4 k-points): 1.8 min on 16 vCPUs (AMD EPYC).", "Our DFT code, r²SCAN DFPT Γ-point phonons, permittivity and Born charges with their ground state (20 atoms, 45 k-points, further k-points of its own for the field's response): 56 s on 16 vCPUs (AMD EPYC).", "pydefect, finite-size charge corrections, 31 runs: 2 to 4 s each on 4 vCPUs, summing to 74 s.", "Its runs, timed or not, include those on the perfect crystal, and the semilocal search for the defect's structures."]}}